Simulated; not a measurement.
{"formula": "Cs2Hg3S4", "space_group": "Ibam", "property": "relaxed structure and ground state", "method": {"name": "r²SCAN-L", "program": "VASP 6.6.1", "in_general": "The crystal is relaxed with density functional theory in VASP, a plane-wave PAW code, using r²SCAN-L, a meta-GGA functional that takes the density's Laplacian in place of the orbitals' kinetic energy, with spin. DFT starts from a learned potential's guess (PET-MAD or PET-OMat) where that lies near the starting structure, and from the starting structure too where the guess goes far. A few collinear magnetic orders are tried wherever a moment survives, and the relaxation keeps the starting symmetry unless such an order lowers it. All this is at 0 K, for perfectly ordered crystals, without zero-point energy, spin–orbit coupling, a Hubbard U or long-range dispersion forces. VASP gives the energies, forces and stresses, and our own optimiser moves the atoms and the cell, with the stress corrected for the finite cutoff. With moments it converges badly in VASP at these settings. In our tests on 16 small magnets a tenth of its runs failed, and only four crystals had a result after four or more hours on 16 CPUs. Four elements that it doesn't take here converged in it to energies that seem too low by over 0.1 eV per atom, and a compound could do the same.", "caveats": ["In our tests this functional took one or more elements, which it isn't run on, to energies that seem too low by over 0.1 eV per atom. A compound could do the same."]}, "structure": {"cell": {"a": 6.319, "b": 11.799, "c": 14.54}, "sites": [["Cs", "8j", 0.2412, 0.379, 0], ["Hg", "4a", 0, 0, 0.25], ["Hg", "8g", 0, 0.3439, 0.25], ["S", "16k", 0.2235, 0.1317, 0.1412]], "relaxed_in": "r²SCAN-L", "starting_structure": "a measured one from the Crystallography Open Database", "before_relaxation": {"space_group": "Ibam", "cell": {"a": 6.278, "b": 11.601, "c": 14.431}, "sites": [["Cs", "8j", 0.2418, 0.3788, 0], ["Hg", "4a", 0, 0, 0.25], ["Hg", "8g", 0, 0.3402, 0.25], ["S", "16k", 0.2205, 0.1316, 0.143]]}}, "values": {"volume_Å3_per_atom": 30.11, "density_g_per_cm3": 6.1, "formation_energy_eV_per_atom": -0.692, "band_gap_eV": 2.0, "least_direct_gap_eV": 2.0, "magnetic_order": "none"}, "measured": ["Measured at 293 K: a = 6.278 Å, b = 11.601 Å and c = 14.431 Å (Islam et al., Chemistry of Materials, 2014; COD 4002165). The relaxed volume is 3.1% larger. In the measured cell, the relaxed fractional coordinates put every atom within 0.05 Å of its measured place."], "notes_on_the_results": {"notes": ["Relaxed Cs₂Hg₃S₄: space group Ibam, 18 atoms in the primitive cell, 30.11 Å³ per atom, 6.10 g/cm³", "Neighbours: Cs has 8 S at 3.57 to 3.86 Å [CsS₈ cube]. Hg1 has 4 S at 2.63 Å [HgS₄ tetrahedron, angles 106 to 115°]. Hg2 has 2 S at 2.37 Å (166° apart) [2 more S at 3.28 Å]. S has 2 Hg at 2.37 and 2.63 Å (94° apart) and 4 Cs at 3.57 to 3.86 Å. The shortest Hg–Hg distance is 3.66 Å and Cs–Hg 3.96 Å.", "Formation energy: −0.692 eV per atom, from bcc Cs (space group Im-3m), fcc Hg (space group Fm-3m, not its usual form) and orthorhombic S₈ (space group Fddd).", "Magnetism: no moments survive from a start with parallel spins.", "Band gap (r²SCAN-L): 2.00 eV, direct, at Γ. The valence bands are as high at a point near k = (0.19, 0, 0), to within 0.01 eV. Here k is in the reciprocal axes of the conventional cell."]}, "run_times": {"this_calculation": ["VASP, r²SCAN-L single point (18 atoms, 12 k-points, spin-polarised, light settings): 15 min on 4 vCPUs (AMD EPYC).", "VASP, r²SCAN-L single point (18 atoms, 45 k-points): 5.2 min on 16 vCPUs (Intel Xeon).", "The learned potential PET-OMat, finite-difference Hessian to precondition DFT's relaxation (18 atoms): 15 s on 4 vCPUs (AMD EPYC).", "VASP, r²SCAN-L relaxation (18 atoms, 12 k-points, 3 steps): 5.3 min on 16 vCPUs (Intel Xeon).", "VASP, r²SCAN-L single point with band energies (18 atoms, 24 k-points, bands at 77 k-points): 8.8 min on 16 vCPUs (Intel Xeon).", "Together these used 6.2 vCPU-hours."]}}